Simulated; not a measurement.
{"formula": "LaMgCuSi2", "space_group": "I-4m2", "property": "electric field gradients and quadrupole couplings", "method": {"name": "r²SCAN", "program": "dft", "known_error": "In our tests on 74 crystals, 83 quadrupole couplings of various elements lay typically 10% from the measured ones, and within 25% four times in five, though small ones can be far off."}, "notes": ["The gradients are for atoms at rest. Vzz is the tensor's principal value of largest size. A coupling is the size of eQVzz/h, for the isotope's tabulated quadrupole moment Q (Stone, IAEA, INDC(NDS)-0833, 2021)."], "caution": "Some of these results are doubtful; see the notes after them.", "values": {"sites": {"La": {"Vzz_1e21_V_per_m2": 6.42, "asymmetry": 0.0, "isotope": "139La", "quadrupole_coupling_size_MHz": 32.0, "highest_NQR_line_MHz": 6.85}, "Mg": {"Vzz_1e21_V_per_m2": -0.84, "asymmetry": 0.0, "isotope": "25Mg", "quadrupole_coupling_size_MHz": 4.02, "highest_NQR_line_MHz": 1.21}, "Cu": {"Vzz_1e21_V_per_m2": -0.73, "asymmetry": 0.0, "Vzz_axis": "along c", "isotope": "63Cu", "quadrupole_coupling_size_MHz": 3.87, "highest_NQR_line_MHz": 1.94}, "Si": {"Vzz_1e21_V_per_m2": 2.97, "asymmetry": 0.99}}}, "structure": {"cell": {"a": 4.249, "c": 10.572}, "sites": [["La", "2a", 0, 0, 0], ["Mg", "2c", 0, 0.5, 0.25], ["Cu", "2d", 0, 0.5, 0.75], ["Si", "4e", 0, 0, 0.3872]], "relaxed_in": "r²SCAN", "starting_structure": "a calculated one from the Open Quantum Materials Database"}, "ground_state": {"method": "r²SCAN", "program": "dft", "energy_above_hull_meV_per_atom": 65, "magnetic_order": "none"}, "notes_on_the_results": {"notes": ["By Löwdin's projections, Cu's d orbitals hold 9.72 electrons, and dxy + dx²−y² − (dxz + dyz)/2 − dz² is +0.02, with z along the axis of Vzz. These counts move charge from anions to cations, so they compare only between sites with like neighbours, and to about 0.03 electron. A positive imbalance makes Vzz more positive, but uneven p orbitals, which aren't counted, often outweigh it.", "At La, Mg and Si, a coarser mesh of k-points may change the gradient by up to a quarter, or by 0.04 × 10²¹ V/m² where it is small.", "Where the asymmetry is near 1, Vzz's sign and axis say little."]}, "run_times": {"this_property": ["r²SCAN single point with electric field gradients, 2 runs (5 atoms): 13 s (1,944 k-points) and 52 s (4,000 k-points) on 4 vCPUs (AMD EPYC).", "r²SCAN single point (5 atoms, 864 k-points): 12 s on 4 vCPUs (AMD EPYC).", "Together these used 5.1 vCPU-minutes."]}}